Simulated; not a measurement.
{"formula": "NaNpTiO6", "space_group": "P-31c", "property": "refractive index and optical absorption", "method": {"name": "r²SCAN with spin–orbit coupling, by independent particles, with the shift that would give HSE06's gap without the coupling, and without excitons, local fields or phonons", "program": "dft", "known_error": "In our tests it missed 15 measured gaps of compounds of Tl, Pb or Bi by 0.4 eV on average, mostly too low, and eight refractive indices were 4% too high."}, "notes": ["Each transition is smeared by 0.1 eV, which limits how well an onset is placed.", "The remaining notes are on the crystal's structure and ground state.", "Where empty 5f levels set the gap, that in r²SCAN can be far narrower than a hybrid functional's, and we haven't tested it against measurement.", "With spin–orbit coupling a gap in r²SCAN is usually too narrow, so it needn't be nearer the real one than the gap without."], "caution": "Some of these results are doubtful; see the notes after them.", "values": {"refractive_index_at_long_wavelengths": 2.16, "electronic_permittivity": 4.65, "refractive_index_at_589_nm": 2.26, "refractive_index_at_589_nm_by_polarisation": {"across c": 2.38, "along c": 2.0}, "birefringence_at_long_wavelengths": 0.327, "birefringence_at_589_nm": 0.385, "abbe_number": 12, "onset_of_direct_absorption_at_1_per_μm_eV": 2.82, "onset_above_band_gap_eV": 0.06, "onset_of_direct_absorption_at_10_per_μm_eV": 3.83, "direct_absorption_at_589_nm_per_μm": 0, "efficiency_of_an_ideal_solar_cell_0.5_μm_thick_by_direct_absorption_percent": 6.3}, "structure": {"cell": {"a": 5.359, "c": 9.863}, "sites": [["Na", "2b", 0, 0, 0], ["Np", "2c", "1/3", "2/3", 0.25], ["Ti", "2d", "2/3", "1/3", 0.25], ["O", "12i", 0.0062, 0.3768, 0.6443]], "relaxed_in": "r²SCAN", "starting_structure": "a calculated one from the Alexandria database"}, "ground_state": {"method": "r²SCAN", "program": "dft", "energy_above_hull_meV_per_atom": 99, "magnetic_order": "none"}, "notes_on_the_results": {"notes": ["Every transition is moved up by 1.61 eV, which without the coupling would make the least direct gap 3.05 eV, as in HSE06. The coupling narrows r²SCAN's least direct gap by 0.23 eV, to 1.21 eV, which the shift makes 2.82 eV. It narrows r²SCAN's band gap by 0.28 eV, and the same change turns the 3.05 eV in HSE06 into 2.77 eV.", "Up to 10 eV, the mean ε₂, smoothed by 0.1 eV, has 5 peaks, of which the lowest in energy and the most prominent are 0.53 at 3.0 eV, 5.8 at 5.2 eV, 5.8 at 6.3 eV and 4.1 at 9.0 eV.", "Sunlight (AM1.5G) offers 3.4 mA/cm² above the band gap of 2.77 eV, of which a film 500 nm thick on a mirror, with no reflection at its front, absorbs 2.8 by direct transitions. With only the radiative loss of a perfect absorber with that gap, a film's efficiency would be 6.3%. That is as uncertain as the absorption near the edge.", "Without the coupling, by the same functional and shift, absorption would reach 1 per μm at 3.10 eV, which is 0.05 eV above its band gap of 3.05 eV; the index at 589 nm would be 2.26; the Abbe number would be 15.1; a film's efficiency would be 3.2%.", "With an empty 5f shell, the real absorption can begin far under HSE06's gap. UO₃'s begins about 1 eV under it (Wei et al., Chem. Sci. 16, 6744, 2025), and uranyl salts absorb from 2.5 eV (Skrodzki et al., Sci. Rep. 8, 11629, 2018), though our HSE06 gives UO₂F₂ a gap of 5.0 eV. The shift exceeds the unshifted direct gap with the coupling, so the strength of the absorption near the edge is uncertain. r²SCAN misplaces the f levels of Np, so the transitions from or to them are unreliable."]}, "run_times": {"this_property": ["r²SCAN single point (18 atoms, 48 k-points): 5 s on 4 vCPUs (AMD EPYC).", "HSE06 single point with band energies (18 atoms, 75 k-points, bands at 5 k-points): 2.8 min on 16 vCPUs (Intel Xeon).", "r²SCAN+SOC single point with band energies (18 atoms, 48 k-points, with a search for the band edges over many further k-points): 3.3 min on 16 vCPUs (Intel Xeon).", "r²SCAN+SOC single point with independent-particle optics (18 atoms, 75 k-points, 4,800-point k-mesh for the optics, 176 empty bands): 55 min on 32 vCPUs (Intel Xeon).", "r²SCAN single point with independent-particle optics (18 atoms, 75 k-points, 4,800-point k-mesh for the optics, 88 empty bands): 5.0 min on 16 vCPUs (Intel Xeon).", "r²SCAN single point with independent-particle optics (18 atoms, 75 k-points, 88 empty bands, k·p interpolation between the k-points): 4.2 min on 4 vCPUs (Intel Xeon).", "Together these used 32 vCPU-hours."]}}